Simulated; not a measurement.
{"formula": "Mn2In2O7", "space_group": "Fd-3m", "property": "surface energy and band edges", "of": {"face": "(3 3 1)", "terminations": ["O, with O at 0.10 Å, 2 In (out of MnIn3O4) at 0.38 Å and O at 0.66 Å beneath it as cut", "MnInO4 (out of MnIn3O4), with 2 O at 0.54 Å beneath it as cut"]}, "method": {"name": "r²SCAN+U (U = 1.7 eV on Mn) on a slab", "program": "dft"}, "notes": ["The cut isn't flat, but goes round some atoms.", "The cut breaks 11.6 In–O (2.11 to 2.38 Å) and 8.7 Mn–O (1.89 Å) bonds per nm², for the two new faces together.", "The slab's two sides differ, so its energy and stress are their means, and any pair of numbers is in the order of the terminations.", "With a U, the d or f electrons at a face may have several states, and no other was sought.", "The slab is bare and stoichiometric. A learned potential (PET-OMat) chose its cut.", "The remaining notes are on the crystal's structure and ground state.", "In our tests on oxides, the gap in r²SCAN with a U missed measured ones by 0.5 eV on average, and was about as often too wide as too narrow.", "r²SCAN+U can choose the wrong magnetic order, or give one to a crystal that really has none."], "caution": "Some of these results are doubtful; see the notes after them.", "values": {"mean_surface_energy_J_per_m2": null, "ionisation_energy_eV": null, "electron_affinity_eV": null}, "structure": {"origin_choice": 2, "cell": {"a": 9.734}, "sites": [["Mn", "16c", 0, 0, 0], ["In", "16d", 0.5, 0.5, 0.5], ["O", "8b", 0.375, 0.375, 0.375], ["O", "48f", 0.3309, 0.125, 0.125]], "relaxed_in": "r²SCAN+U (U = 1.7 eV on Mn)", "starting_structure": "a calculated one from the Materials Project", "slab": {"atoms": 176, "thickness_A": 17.9, "surface_cell": {"a": 6.88, "b": 15.39, "gamma": 77.1}}}, "ground_state": {"method": "r²SCAN+U", "program": "dft", "energy_above_hull_meV_per_atom": 0, "magnetic_order": "ferromagnetic"}, "notes_on_the_results": {"notes": ["As cut, the slab has an electric field inside, from a polar cut or from charge that passes between its sides, and it wasn't relaxed. Another termination of this face needn't have one. Such a field tilts a slab's levels, and makes its energy depend on its thickness. So its figures are unreliable, and none is given as a value.", "The remaining notes are on the crystal's structure and ground state.", "The gap depends on the magnetic order: on the k-points of the final runs in r²SCAN+U, an order with opposed spins at +12.9 meV per Mn has a gap about 0.4 eV wider than the given order's."], "on_the_method": {"known_error": "None applies, since it gives no value."}}, "run_times": {"this_property": ["The learned potential PET-OMat, first guess at the structure, which DFT may not use (22 atoms): 7 s on 4 vCPUs (Intel Xeon).", "The learned potential PET-OMat, screening and relaxations of candidate slabs, 6 runs: from 8 s (at most 96 atoms) to 5.4 min (at most 200 atoms, 4 faces) on 16 vCPUs, summing to 13 min.", "r²SCAN+U single point, 8 runs (spin-polarised): from 13 s (22 atoms, 45 k-points) to 6.7 min (22 atoms, 768 k-points) on 4 vCPUs, summing to 16 min.", "r²SCAN+U single point, 8 runs (spin-polarised): from 6 s (66 atoms, 64 k-points, cell with vacuum) to 68 s (132 atoms, 40 k-points, cell with vacuum) on one H100 GPU, summing to 3.3 min.", "r²SCAN+U single point, 8 runs (spin-polarised): from 33 s (66 atoms, 4 k-points, cell with vacuum) to 13 min (110 atoms, 32 k-points, cell with vacuum) on 16 vCPUs (AMD EPYC), summing to 24 min.", "r²SCAN+U single point, 4 runs (spin-polarised, cell with vacuum): from 5.6 min (132 atoms, 6 k-points) to 22 min (132 atoms, 40 k-points) on 32 vCPUs, summing to 67 min.", "r²SCAN+U relaxation in a fixed cell, 4 runs (spin-polarised, cell with vacuum): from 91 s (66 atoms, 6 k-points, 6 steps) to 33 min (110 atoms, 18 k-points, 14 steps) on 16 vCPUs (AMD EPYC), summing to 46 min.", "r²SCAN+U relaxation in a fixed cell (176 atoms, 18 k-points, spin-polarised, cell with vacuum, 8 steps): 19 min on 32 vCPUs (AMD EPYC).", "r²SCAN+U single point with band energies (176 atoms, 32 k-points, bands at 15 k-points, spin-polarised, cell with vacuum): 26 min on 32 vCPUs (AMD EPYC).", "r²SCAN+U single point with band energies (22 atoms, 3×3×3 k-mesh, bands at 1 k-point, spin-polarised): 8 s on 4 vCPUs (Intel Xeon 6975P-C).", "r²SCAN+U single point with band energies (110 atoms, 9 k-points, bands at 14 k-points, spin-polarised, cell with vacuum): 4.3 min on 16 vCPUs (AMD EPYC).", "HSE06 single point with band energies (22 atoms, 3×3×3 k-mesh, bands at 1 k-point, spin-polarised): 21 s on 16 vCPUs (AMD EPYC).", "HSE06 single point (110 atoms, 9 k-points, spin-polarised, cell with vacuum): 2.8 h on 32 vCPUs (AMD EPYC).", "HSE06 single point (66 atoms, 4 k-points, spin-polarised, cell with vacuum): 3.0 min on 16 vCPUs (AMD EPYC).", "Together these used 174 vCPU-hours and 3.3 min of an H100.", "These runs were for 7 cuts of its faces together."]}}